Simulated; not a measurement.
{"formula": "TaW3", "space_group": "P4/mmm", "property": "optical response and colour of a metal", "method": {"name": "r²SCAN", "program": "dft", "known_error": "In our tests on 21 metals, its reflectance near 633 nm missed the measured one by 4 percentage points in the median, but by 19 to 28 in copper, TiN and AuAl₂, and in an earlier test by 38 in VN."}, "notes": ["The spectrum is that of independent particles, without local fields or spin–orbit coupling. The free electrons' damping isn't calculated, but taken as 0.1 eV. The transitions between bands are smeared by 0.1 eV, and their lifetimes, which would smooth peaks and dips, are left out.", "A reflectance is a flat surface's at normal incidence, and the colour is that of its mirror reflection in daylight. They and ε are means over polarisations. The film is free-standing and has that mean ε, and the sunlight is AM1.5G. The sphere is far smaller than the wavelength, and a value for a range is a mean over photon energy.", "The lowest plasmon is taken as the first energy at which ε₁ rises through zero with an ε₂ under 2, or under 5 if that zero is sharp."], "structure": {"cell": {"a": 4.518, "c": 3.197}, "sites": [["Ta", "1a", 0, 0, 0], ["W", "1c", 0.5, 0.5, 0], ["W", "2e", 0, 0.5, 0.5]], "relaxed_in": "r²SCAN", "starting_structure": "a calculated one from the Alexandria database"}, "values": {"unscreened_plasma_energy_of_free_electrons_eV": 6.74, "least_unscreened_plasma_energy_over_polarisations_eV": 6.69, "polarisation_of_plasmon_and_onset": "none, as they are those of the mean ε", "lowest_plasmon_eV": null, "interband_onset_eV": null, "reflectance_percent": {"450 nm": 52, "550 nm": 53, "633 nm": 59, "650 nm": 60}, "permittivity_at_633_nm": {"ε1": -3.4, "ε2": 23}, "interband_ε2": {"0.5 eV": 40, "0.75 eV": 29, "1 eV": 29, "1.25 eV": 31, "1.5 eV": 30, "2 eV": 21, "3 eV": 20, "5 eV": 20}, "plasmonic_quality_−ε1/ε2_at_633_nm": 0.15, "colour_CIELAB": {"L*": 78, "a*": 3, "b*": 2, "C*": 3}, "sunlight_absorbed_by_an_opaque_piece_percent": 37, "daylight_through_a_10_nm_film_percent": 21, "width_of_hyperbolic_range_eV": 0.0, "absorption_of_a_small_sphere_in_water_um2_per_um3": {"400 to 700 nm": 12, "700 to 1350 nm": 4.4}, "mean_interband_ε2_from_800_to_2500_nm": 30}, "ground_state": {"method": "r²SCAN", "program": "dft", "energy_above_hull_meV_per_atom": 8, "magnetic_order": "none"}, "notes_on_the_results": {"notes": ["The free electrons' plasma energy is 6.74 eV (6.7 across c and 6.8 along c). The mean ε₁ first rises through zero at 2.16 eV, but with an ε₂ of 21 that is too damped to count as a plasmon. The mean ε has no plasmon up to 24 eV.", "Up to 8 eV, the mean ε₂ of the transitions between bands has a local peak of 22 at 5.4 eV. It is already over 1 at 0.3 eV, the lowest energy that is looked at, so no onset is given.", "The absorption of a small sphere of it in water has no strong, clear peak between 0.5 and 5 eV. The sphere's plasmon needs ε₁ near −3.5 and a small ε₂.", "From 3.32 eV to 3.71 eV, ε₁ is negative for one polarisation and positive for another, and that is the widest of several such stretches. But to count as hyperbolic it has to be larger in size than ε₂ in both, and no such range is 0.05 eV wide. Within that stretch it comes nearest at 3.48 eV, where ε is 0.52 + 18i across c and −0.51 + 18i along c."]}, "run_times": {"this_property": ["r²SCAN single point with independent-particle optics (4 atoms, 882 k-points, 41 empty bands): 7.2 min on 4 vCPUs (Intel Xeon)."]}}